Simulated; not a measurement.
{"formula": "YNi2Ga", "space_group": "P6_3/mmc", "property": "relaxed structure and formation energy", "method": {"name": "r²SCAN", "program": "dft", "known_error": "On alloys and other crystals with few anions or none in our tests, it missed measured formation enthalpies by 0.05 eV per atom and volumes by 1.5% on average. Its competing phases and elements may have used any of our builds. Put on one zero, their energies agreed within 0.13 meV per atom in nine of ten, but about one magnetic run in fifty ended in another state."}, "notes": ["A learned potential took the relaxation's first steps, and DFT finished it. No distortion of lower symmetry was looked for, except any that an order of spins or orbitals brings, so the crystal may be unstable against one.", "The hull is built from a list of measured and predicted phases of these elements, in the same method. Most of those were relaxed by a learned potential and then loosely by DFT, which in a few left the potential's cell as it was.", "In our tests the cohesive energies of 22 transition metals missed by 0.4 eV per atom on average, and a compound carries its elements' errors in proportion.", "The states at the Fermi level are averaged over about 0.1 eV.", "The formation energy is relative to hcp Y (ferromagnetic in r²SCAN, unlike the real metal; the moments lower that metal by about 40 meV per Y atom), ferromagnetic fcc Ni and α-Ga."], "caution": "Some of these results are doubtful; see the notes after them.", "values": {"formation_energy_eV_per_atom": -0.551, "energy_above_hull_meV_per_atom": 11, "cohesive_energy_eV_per_atom": 4.62, "band_gap_eV": 0.0, "states_at_fermi_level_per_eV_per_atom": 0.53, "unenhanced_sommerfeld_coefficient_mJ_per_K2_per_mol_of_atoms": 1.25, "density_g_per_cm3": 7.02, "volume_Å3_per_atom": 16.31, "magnetic_order": "none", "dimensions_of_bonding": 3, "is_polar": false, "nearest_neighbours_Å": {"Ni–Ga": 2.43, "Y–Ni": 2.75}, "neighbours": {"Y": "8 Ni (2 at 2.75 and 6 at 2.93 Å) and 6 Ga at 3.26 Å", "Ni": "3 Ga at 2.43 Å, 3 Ni at 2.59 Å and 4 Y (1 at 2.75 and 3 at 2.93 Å)", "Ga": "6 Ni at 2.43 Å and 6 Y at 3.26 Å [distorted icosahedron]"}, "lowest_mixture_of_other_formulas": [{"formula": "YNiGa", "space_group": "Pnma", "share_of_atoms": 0.5, "formation_energy_eV_per_atom": -0.658, "structure_is_from": "the Materials Project"}, {"formula": "YNi4Ga", "space_group": "Cmmm", "share_of_atoms": 0.5, "formation_energy_eV_per_atom": -0.466, "structure_is_by_analogy": true}], "energy_above_that_mixture_meV_per_atom": 11}, "structure": {"cell": {"a": 4.107, "c": 8.933}, "sites": [["Y", "2c", "1/3", "2/3", 0.25], ["Ni", "4f", "1/3", "2/3", 0.558], ["Ga", "2a", 0, 0, 0]], "relaxed_in": "r²SCAN", "before_relaxation": {"source": "a calculated one from the Open Quantum Materials Database", "space_group": "P6_3/mmc", "cell": {"a": 4.154, "c": 8.912}, "sites": [["Y", "2c", "1/3", "2/3", 0.25], ["Ni", "4f", "1/3", "2/3", 0.5621], ["Ga", "2a", 0, 0, 0]]}}, "notes_on_the_results": {"notes": ["Learned potentials relaxed some other structures of this formula and put them higher, and DFT didn't calculate them, so one may still be lower. The nearest are in space groups Pnma and Fm-3m, and are estimated to lie about 30 and 175 meV per atom higher.", "The relaxed crystal is itself among the listed phases, one from OQMD.", "No lower state came from starting with parallel spins."]}, "run_times": {"relaxation_and_ground_state": ["The learned potential PET-OMat, first guess at the structure, which DFT may not use (8 atoms): 12 s on 4 vCPUs (AMD EPYC).", "r²SCAN single point, 5 runs (8 atoms): from 7 s (324 k-points, spin-polarised, light settings) to 13 s (864 k-points) on 4 vCPUs, summing to 45 s.", "r²SCAN relaxation, 2 runs (8 atoms): 27 s (405 k-points, 6 steps) and 30 s (864 k-points, 4 steps) on 4 vCPUs (Intel Xeon).", "r²SCAN single point with band energies (8 atoms, 500 k-points, bands at 158 k-points): 27 s on 4 vCPUs (Intel Xeon Platinum 8375C).", "Together these used 9.4 vCPU-minutes."]}}